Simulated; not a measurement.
{"formula": "YIn(PO4)2", "space_group": "I-4m2", "property": "Pockels effect", "method": {"name": "r²SCAN perturbation theory for χ⁽²⁾, the Raman tensors, the Born charges and the vibrations at Γ, in a clamped cell at 0 K and at low optical frequency", "program": "The DFT code, with our own scripts for combining those by Veithen, Gonze and Ghosez's formula", "known_error": "In our tests on ten bulk crystals with gaps over 1.5 eV in r²SCAN, a main entry was typically 16% from the measured one and 0.6 to 1.3 times it, but three or four times off against films of AlN and GaN, and other entries were rougher."}, "notes": ["r is in Voigt's notation, with x, y and z along a, b and c. Symmetry gives the entries that aren't listed, and all change sign in the inverted crystal.", "Each largest value is over all polarisations of the light and directions of the field. The field's sense, which isn't given, is the one that makes r positive, and its parts' signs follow that.", "A field E changes the refractive index n by −n³rE/2.", "The remaining notes are on the crystal's structure and ground state.", "The gap in r²SCAN is typically 20 to 30% too narrow, by our tests."], "values": {"largest_r_pm_per_V": 0.4, "largest_n3r_pm_per_V": 2.34, "largest_n3r_over_the_permittivity_along_the_field_pm_per_V": 0.26, "of_the_largest_r": {"light_polarised": "at θ = 46° from z and φ = 0° from x", "field": "at θ = 79° from z and φ = 180° from x", "electrons_part_pm_per_V": 0.02, "ions_part_pm_per_V": 0.38, "clamped_permittivity_along_the_field": 9.02, "vibrations_that_give_most": [{"frequency_cm-1": 164, "part_pm_per_V": 0.47, "kinetic_energy": "81% on O and 14% on In"}, {"frequency_cm-1": 210, "part_pm_per_V": -0.46, "kinetic_energy": "54% on O, 29% on Y and 12% on P"}, {"frequency_cm-1": 278, "part_pm_per_V": 0.4, "kinetic_energy": "53% on O, 26% on Y and 19% on P"}]}, "r_pm_per_V": {"r51": -0.39, "r13": 0.15}, "electrons_parts_pm_per_V": {"r51": -0.02, "r13": -0.02}, "ions_parts_pm_per_V": {"r51": -0.37, "r13": 0.17}, "refractive_indices_for_light_polarised": {"across c": 1.761, "along c": 1.851}}, "structure": {"cell": {"a": 6.817, "c": 5.949}, "sites": [["Y", "2a", 0, 0, 0], ["In", "2c", 0, 0.5, 0.25], ["P", "2b", 0, 0, 0.5], ["P", "2d", 0, 0.5, 0.75], ["O", "8i", 0.1774, 0, 0.6614], ["O", "8i", 0.3258, 0, 0.085]], "relaxed_in": "r²SCAN", "starting_structure": "a calculated one, made by putting other elements into a structure from the Materials Project or the Crystallography Open Database and relaxing it with the learned potential PET-OMat"}, "ground_state": {"method": "r²SCAN", "program": "dft", "energy_above_hull_meV_per_atom": 28, "magnetic_order": "none"}, "notes_on_the_results": {"notes": ["The electrons' response keeps r²SCAN's own gap, which is about 4.1 eV on its k-mesh, though a mesh can miss the band edges. The cell is clamped, as above its acoustic resonances, so the part that a piezoelectric strain adds is left out.", "The product n³r is largest for about the same light and field as r.", "The ratio of n³r to the clamped permittivity along the field is largest for about the same light and field as r."]}, "run_times": {"this_property": ["r²SCAN DFPT Raman tensors and χ⁽²⁾ with their ground state (12 atoms, 3×3×3 k-mesh, 4×4×4 k-mesh for the density and further k-points of its own for the field's response): 19 s on 16 vCPUs (Intel Xeon).", "r²SCAN DFPT Γ-point phonons, permittivity and Born charges with their ground state (12 atoms, 4×4×4 k-mesh, further k-points of its own for the field's response): 13 s on 16 vCPUs (AMD EPYC).", "Together these used 8.5 vCPU-minutes."]}}